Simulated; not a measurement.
{"property": "adsorption energy", "adsorbate": "H2O", "adsorbate_name": "water", "adsorbate_formula": "H2O", "surface": "a free monolayer of WSe₂", "series": ["Adsorption of the hydrides of C, N, O and F on a free monolayer of WSe₂, changing the element", "Adsorption of water and the alcohols, ROH, on a free monolayer of WSe₂, changing the group R", "Adsorption of OHx on a free monolayer of WSe₂, changing the number of H", "Adsorption of oxidants on a free monolayer of WSe₂, changing the oxidant", "Adsorption of H2O on layered materials, changing the material"], "definition": "The energy of the slab with one adsorbate, less those of the relaxed clean slab and the free adsorbate, so that a negative one means binding. It has no zero-point, thermal or spin–orbit term.", "method": "Plane-wave PAW DFT, with a dipole correction and Gaussian smearing of 0.01 eV, extrapolated to none. r²SCAN+rVV10 relaxed the slabs at a cutoff of 570 eV with a shifted 2×2 mesh. rev-vdW-DF2, RPBE-D3, HSE06-D3 and ωB97M-V are self-consistent single points on those structures, at 510 eV (570 for ωB97M-V). D3 is the dftd3 library's, with zero damping for RPBE and Becke–Johnson damping for HSE06. The free adsorbate is in a box, at Γ. The DFT code's cutoffs are the middle of a smooth edge, and its single points have its search for lower electronic states. The slab's runs have no spin, and that with the adsorbate was tested for a magnetic state.", "slab": "The sheet has the bulk crystal's lattice, and one atom is held so that it can't drift. Its cell has 32 Se and 16 W, and one adsorbate on one side, which is 0.66 per nm².", "search": "The learned potential PET-MAD with D3 proposed poses from 80 starts and 24 further moves. DFT took a few steps in 10 trials, and went on to relax 4. The search was for the whole molecule, and didn't look for its reactions, whose products may lie much lower. Starts were put in contact, so a barrier may lie between the gas and a structure here.", "known_errors": "Against 9 measured energies of hydrocarbons, N₂ and CO on graphite or graphene, r²SCAN+rVV10 passed our check. It missed them by 0.01 eV on average (3% of their mean), and changes between like cases by 0.02 eV (7%). The other methods' errors in the energies were 6% in rev-vdW-DF2 and 6% in RPBE-D3. No other layered crystal was checked, so this case counts as unchecked. In 76 adsorptions of molecules on silicon and, less often, its oxide and nitride, mostly weak ones, the mean differences from our values corrected to CCSD(T) were 8% (0.05 eV) for r²SCAN+rVV10, 10% for rev-vdW-DF2, 12% for ωB97M-V, 15% for RPBE-D3 and 17% for HSE06-D3. In 70 random cases, two searches that were at least as thorough as this one differed by over 0.05 eV in five (by up to 1.2 eV, or about 50%), and in a sixth only one of them found a minimum with the molecule whole. So a lower structure is missed in a few per cent or more. In 25 cases, 1.3 to 2 times the area moved the energy by 0.02 eV on average (1%), and 0.19 at most. In 27 cases on nine crystalline faces, a slab half as thick again moved it by 0.01 eV on average (1%) and 0.08 at most, but on rutile TiO₂(110) the thickness moved it by up to 0.3 eV (12%).", "adsorption_energy_eV": {"r²SCAN+rVV10": -0.14, "rev-vdW-DF2": -0.12, "RPBE-D3": -0.15, "HSE06-D3": -0.17, "ωB97M-V": -0.14}, "agreement": "The 5 functionals agree on the sign. They span 0.05 eV, or 36% of r²SCAN+rVV10's value.", "in_r²SCAN+rVV10": {"geometry": {"about": "A bond here is a distance within 0.4 Å of the sum of two covalent radii, or 0.3 Å with H.", "binding": "No atom of it is within bonding distance of the surface, and it has no ordinary hydrogen bond.", "pair_that_comes_nearest_to_a_bond_ang": {"adsorbate H to surface Se": 2.91}, "height_of_its_lowest_O_over_the_outermost_Se_ang": 3.0, "its_most_changed_bonds_free_and_adsorbed_ang": {"O–H": [[0.96, 0.962], [0.96, 0.962]]}, "largest_move_in_the_slab_but_for_H_ang": {"Se": 0.01}, "shortest_distance_to_its_periodic_images_ang": 11.68}, "parts_of_the_energy_eV": {"straining_the_slab": 0.0, "straining_the_adsorbate": 0.0, "joining_the_two_in_those_shapes": -0.14}, "rVV10's_term_within_the_whole_eV": -0.08, "bader_charges_e": {"net_on_the_adsorbate's_atoms": -0.01}, "dipole_of_the_free_adsorbate_debye": 1.84, "shift_of_the_vacuum_level_on_adsorption_eV": 0.21, "vibrations": {"about": "Harmonic and unscaled. The slab is fixed. Modes against the surface are rough, and those under 100 cm⁻¹ aren't listed.", "free_per_cm": [3914, 3808, 1639], "adsorbed_per_cm": [3875, 3775, 1632, 133], "change_of_zero_point_energy_on_adsorption_eV": 0.02}, "other_relaxed_structures": [{"binding": "No atom of it is within bonding distance of the surface. It donates 1 hydrogen bond.", "energy_from_the_same_zero_eV": -0.14}], "structure": {"about": "In Å, from the slab's nearest atom, with z along the outward normal.", "cell_ang": [[13.2, 0.0, 0.0], [-6.6, 11.431, 0.0], [0.0, 0.0, 20.0]], "adsorbate": ["O -1.66 -1.00 3.00", "H -2.42 -0.48 2.74", "H -0.91 -0.47 2.73"], "nearest_atoms_of_the_slab": ["Se 0.00 0.00 0.00", "Se -3.31 0.00 0.00", "Se -1.65 -2.86 0.01", "Se -1.65 2.86 0.01", "Se -4.95 -2.86 0.01", "Se 1.65 -2.86 0.01", "W -1.65 0.95 -1.66", "W -0.01 -1.91 -1.66", "W -3.30 -1.91 -1.66", "Se -4.96 2.86 0.00"]}}, "orbital_levels_from_the_vacuum_eV": {"about": "A thin slab's edges differ from a thick crystal's, and may be those of either face. An empty level within 1.2 eV of the vacuum is left out.", "r²SCAN+rVV10": {"clean_slab_over_the_whole_zone": {"highest_filled": -5.35, "lowest_empty": -3.65}, "free_adsorbate": {"highest_filled": -7.59}, "clean_slab_on_the_mesh": {"highest_filled": -5.4, "lowest_empty": -3.58}, "with_the_adsorbate_on_the_mesh": {"highest_filled": -5.61, "lowest_empty": -3.78, "shares_of_those_on_the_adsorbate": [0.0, 0.0]}}, "HSE06": {"clean_slab_over_the_whole_zone": {"highest_filled": -5.48, "lowest_empty": -3.44}, "free_adsorbate": {"highest_filled": -8.68}, "clean_slab_on_the_mesh": {"highest_filled": -5.54, "lowest_empty": -3.36}, "with_the_adsorbate_on_the_mesh": {"highest_filled": -5.75, "lowest_empty": -3.57, "shares_of_those_on_the_adsorbate": [0.0, 0.0]}}}, "runs_below": "They are those on the slab with its adsorbate, and any that ran out of memory. The references' had like inputs, and are left out with their warnings. The first steps were stopped after six on purpose, which the DFT code can call a failure.", "run_times": ["search for poses with the learned potential PET-MAD-S 1.6.0 and D3 (51 atoms): 249 s on 16 vCPUs (AMD EPYC).", "r²SCAN+rVV10 first steps from several poses in the DFT code, 3 runs (51 atoms): 412 to 802 s each on 8 vCPUs (AMD EPYC).", "r²SCAN+rVV10 relaxation, 4 runs (51 atoms): 79 to 456 s each on 8 vCPUs (AMD EPYC).", "r²SCAN+rVV10 forces at displaced structures, for vibrations, in the DFT code (51 atoms): 1,260 s on 8 vCPUs (AMD EPYC).", "r²SCAN+rVV10 single point, 3 runs (51 atoms): 800 to 929 s each on 8 vCPUs (AMD EPYC).", "rev-vdW-DF2 and RPBE single points (51 atoms): 79 s on 8 vCPUs (AMD EPYC).", "HSE06 single point (51 atoms): 21 s on one H200.", "ωB97M-V single point (51 atoms): 46 s on one H200."]}